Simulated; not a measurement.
{"formula": "La4YSe7", "space_group": "Cm", "property": "relaxed structure and formation energy", "method": {"name": "r²SCAN+rVV10", "program": "dft"}, "notes": ["A learned potential took the relaxation's first steps, and DFT finished it. No distortion of lower symmetry was looked for, except any that an order of spins or orbitals brings, so the crystal may be unstable against one.", "The hull is built from a list of measured and predicted phases of these elements, in the same method. Most of those were relaxed by a learned potential and then loosely by DFT, which in a few left the potential's cell as it was.", "In our tests the cohesive energies of 22 transition metals missed by 0.4 eV per atom on average, and a compound carries its elements' errors in proportion.", "The states at the Fermi level are averaged over about 0.1 eV.", "A label such as La1 counts that element's sites, in the structure's order.", "The formation energy is relative to double hcp La, hcp Y (ferromagnetic in r²SCAN+rVV10, unlike the real metal; the moments lower that metal by about 40 meV per Y atom) and trigonal Se.", "Our list of phases has no other structure of this formula, so none was compared."], "structure": {"cell": {"a": 13.944, "b": 4.15, "c": 12.462, "beta": 105.49}, "sites": [["La", "2a", 0, 0, 0], ["La", "2a", 0.1128, 0, 0.4311], ["La", "2a", 0.3036, 0, 0.1973], ["La", "2a", 0.6983, 0, 0.8089], ["Y", "2a", 0.8866, 0, 0.5796], ["Se", "2a", 0.0379, 0, 0.7795], ["Se", "2a", 0.2708, 0, 0.6519], ["Se", "2a", 0.3385, 0, 0.9519], ["Se", "2a", 0.4928, 0, 0.506], ["Se", "2a", 0.6611, 0, 0.0544], ["Se", "2a", 0.743, 0, 0.3613], ["Se", "2a", 0.9613, 0, 0.2191]], "relaxed_in": "r²SCAN+rVV10", "before_relaxation": {"source": "a calculated one from the Alexandria database", "space_group": "Cm", "cell": {"a": 14.021, "b": 4.167, "c": 12.529, "beta": 105.3}, "sites": [["La", "2a", 0, 0, 0], ["La", "2a", 0.1129, 0, 0.4306], ["La", "2a", 0.303, 0, 0.1958], ["La", "2a", 0.6989, 0, 0.8089], ["Y", "2a", 0.887, 0, 0.5797], ["Se", "2a", 0.0389, 0, 0.78], ["Se", "2a", 0.2704, 0, 0.6515], ["Se", "2a", 0.3389, 0, 0.9515], ["Se", "2a", 0.494, 0, 0.5063], ["Se", "2a", 0.6608, 0, 0.0541], ["Se", "2a", 0.7429, 0, 0.3608], ["Se", "2a", 0.9605, 0, 0.2189]]}}, "values": {"formation_energy_eV_per_atom": -2.294, "energy_above_hull_meV_per_atom": 24, "cohesive_energy_eV_per_atom": 5.64, "band_gap_eV": 0.0, "states_at_fermi_level_per_eV_per_atom": 0.15, "unenhanced_sommerfeld_coefficient_mJ_per_K2_per_mol_of_atoms": 0.36, "density_g_per_cm3": 5.72, "volume_Å3_per_atom": 28.96, "magnetic_order": "none", "dimensions_of_bonding": 3, "is_polar": true, "nearest_neighbours_Å": {"Y–Se": 2.8, "La–Se": 2.91}, "neighbours": {"La1 and La2": "6 Se at 2.91 to 3.03 Å [LaSe₆ octahedron, angles 83 to 97°]", "La3 and La4": "8 Se (7 at 2.98 to 3.24 and 1 at 4.04 to 4.08 Å) [more Se from 4.85 Å]", "Y": "6 Se (1 at 2.80, 2 at 2.84 and 3 at 2.92 Å) [YSe₆ octahedron, angles 87 to 94°]", "Se1": "1 Y at 2.80 Å and 3 La (1 at 2.93 and 2 at 3.00 Å)", "Se2": "2 Y at 2.92 Å and 3 La (1 at 3.03 and 2 at 3.20 Å)", "Se3 and Se5": "5 La at 3.00 to 3.24 Å", "Se4": "2 Y at 2.84 Å and 4 La (2 at 2.97, 1 at 4.04 and 1 at 4.08 Å)", "Se6": "1 Y at 2.92 Å and 4 La (2 at 3.03 and 2 at 3.18 Å)", "Se7": "4 La (1 at 2.91, 1 at 2.92 and 2 at 2.98 Å)"}, "lowest_mixture_of_other_formulas": [{"formula": "La3YSe6", "space_group": "Pnnm", "share_of_atoms": 0.833, "formation_energy_eV_per_atom": -2.327, "structure_is_by_analogy": true}, {"formula": "LaSe", "space_group": "Fm-3m", "share_of_atoms": 0.167, "formation_energy_eV_per_atom": -2.274, "structure_is_from": "the Materials Project"}], "energy_above_that_mixture_meV_per_atom": 24}, "notes_on_the_results": {"notes": ["Through its 6 to 8 Se, each La shares faces with 0 to 2 La, edges with 7 to 8 La and 0 to 3 Y, and corners with 3 to 5 La and 0 to 2 Y. Through its 6 Se, Y shares edges with 8 La and 2 Y, and corners with 5 La.", "The relaxed crystal is itself among the listed phases, one from Alexandria.", "No lower state came from starting with parallel spins.", "Its Fermi level lies about 0.9 eV above a gap of about 1.1 eV, with 1 electron between them for every 12 atoms."], "on_the_method": {"known_error": "On compounds with a large volume per atom in our tests, it missed measured formation enthalpies by 0.06 eV per atom and volumes by 1.7% on average. Its competing phases and elements may have used any of our builds. Put on one zero, their energies agreed within 0.13 meV per atom in nine of ten, but about one magnetic run in fifty ended in another state."}}, "run_times": {"relaxation_and_ground_state": ["The learned potential PET-MAD, first guess at the structure, which DFT may not use (12 atoms): 11 s on 4 vCPUs (AMD EPYC).", "r²SCAN+rVV10 single point (12 atoms, 36 k-points, spin-polarised): 34 s on 4 vCPUs (AMD EPYC).", "r²SCAN+rVV10 single point, 4 runs (12 atoms): from 12 s (120 k-points, light settings) to 22 s (288 k-points) on 16 vCPUs (AMD EPYC), summing to 70 s.", "r²SCAN+rVV10 relaxation (12 atoms, 120 k-points, 5 steps): 23 s on 16 vCPUs (AMD EPYC).", "r²SCAN+rVV10 single point with band energies (12 atoms, 150 k-points, bands at 180 k-points): 45 s on 16 vCPUs (AMD EPYC).", "Together these used 40 vCPU-minutes."]}}